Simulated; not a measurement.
{"formula": "NdPdSn", "space_group": "P-62m", "property": "Bader charges", "method": {"name": "r²SCAN, with Bader's analysis of the density", "program": "our DFT code", "known_error": "In our tests on ten compounds of lanthanides with 4f in the core, our DFT code's charge on the lanthanide was 0.03 to 0.08 e higher than VASP's, and no other element's differed by more."}, "notes": ["Sites are numbered by element in the order of the structure's list, and are given only where an element's atoms differ by 0.05 e or more.", "A Bader charge is not an oxidation state: in a salt it's usually smaller, and in an alloy it also counts how the atoms share the space.", "Our own script averages the atoms' charges, and gives any maximum of the density on a bond between two like atoms of a non-metal or metalloid to those atoms.", "Electrons between the atoms, as in an electride, count as an atom's unless the density has a maximum there.", "The values leave out spin–orbit coupling.", "The remaining notes are on the crystal's structure and ground state.", "Nd is calculated as trivalent, with its 4f electrons held in the core, so their moment and levels are left out. Its PAW file is pslibrary's, regenerated with an added f projector that was set by agreement with VASP.", "The ground state's values with spin–orbit coupling are our DFT code's without it, plus the changes that VASP finds in r²SCAN, since our DFT code can't add it with our PAW files that hold 4f electrons in the core."], "structure": {"cell": {"a": 7.618, "c": 4.128}, "sites": [["Nd", "3f", 0.4117, 0, 0], ["Pd", "1a", 0, 0, 0], ["Pd", "2d", "1/3", "2/3", 0.5], ["Sn", "3g", 0.7491, 0, 0.5]], "relaxed_in": "r²SCAN", "starting_structure": "a calculated one from the Materials Project"}, "values": {"mean_charges_e": {"Nd": 1.5, "Pd": -1.18, "Sn": -0.32}, "charges_of_unlike_sites_e": {"Pd1": -1.0, "Pd2": -1.27}, "mean_basin_volumes_Å3": {"Nd": 20.3, "Pd": 23.6, "Sn": 25.3}}, "ground_state": {"method": "r²SCAN", "program": "our DFT code", "energy_above_hull_meV_per_atom": 0, "magnetic_order_without_4f_moments": "none"}, "run_times": {"this_property": ["Our DFT code, r²SCAN single point with Bader charges (9 atoms, 588 k-points): 42 s on 4 vCPUs (AMD EPYC)."]}}